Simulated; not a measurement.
{"formula": "BaMg2Pt2", "space_group": "I4/mmm", "property": "relaxed structure and formation energy", "method": {"name": "r²SCAN", "program": "our DFT code", "known_error": "On alloys and other crystals with few anions or none in our tests, it missed measured formation enthalpies by 0.05 eV per atom and volumes by 1.5% on average. Its competing phases and elements may have used one too. Put on one zero, their energies agreed within 0.13 meV per atom in nine of ten, but about one magnetic run in fifty ended in another state."}, "notes": ["A learned potential took the relaxation's first steps, and DFT finished it. No distortion of lower symmetry was looked for, except any that an order of spins or orbitals brings, so the crystal may be unstable against one.", "The values with spin–orbit coupling rest on a further run, with no atom moved. All the others leave it out. In our tests on six compounds, our DFT code and VASP differed by 0.01 eV per atom on average in the coupling's effect on the formation energy.", "The hull is built from a list of measured and predicted phases of these elements, in the same method. Most of those were relaxed by a learned potential and then loosely by DFT, which in a few left the potential's cell as it was.", "In our tests the cohesive energies of 22 transition metals missed by 0.4 eV per atom on average, and a compound carries its elements' errors in proportion.", "The states at the Fermi level are averaged over about 0.1 eV.", "The formation energy is relative to bcc Ba, hcp Mg and fcc Pt.", "Our list of phases has no other structure of this formula, so none was compared."], "structure": {"cell": {"a": 4.367, "c": 11.923}, "sites": [["Ba", "2a", 0, 0, 0], ["Mg", "4d", 0, 0.5, 0.25], ["Pt", "4e", 0, 0, 0.385]], "relaxed_in": "r²SCAN", "before_relaxation": {"source": "a calculated one from the Open Quantum Materials Database", "space_group": "I4/mmm", "cell": {"a": 4.413, "c": 11.817}, "sites": [["Ba", "2a", 0, 0, 0], ["Mg", "4d", 0, 0.5, 0.25], ["Pt", "4e", 0, 0, 0.3836]]}}, "values": {"formation_energy_eV_per_atom": -0.827, "energy_above_hull_meV_per_atom": 0, "cohesive_energy_eV_per_atom": 4.19, "band_gap_eV": 0.0, "states_at_fermi_level_per_eV_per_atom": 0.35, "unenhanced_sommerfeld_coefficient_mJ_per_K2_per_mol_of_atoms": 0.83, "density_g_per_cm3": 8.41, "volume_Å3_per_atom": 22.74, "magnetic_order": "none", "formation_energy_with_spin_orbit_eV_per_atom": -0.786, "band_gap_with_spin_orbit_eV": 0.0, "states_at_fermi_level_with_spin_orbit_per_eV_per_atom": 0.36, "dimensions_of_bonding": 3, "is_polar": false, "nearest_neighbours_Å": {"Mg–Pt": 2.71, "Ba–Pt": 3.38}, "neighbours": {"Ba": "8 Pt at 3.38 Å and 8 Mg at 3.70 Å", "Mg": "4 Pt at 2.71 Å, 4 Mg at 3.09 Å and 4 Ba at 3.70 Å [distorted cuboctahedron]", "Pt": "4 Mg at 2.71 Å, 1 Pt at 2.74 Å and 4 Ba at 3.38 Å"}, "lowest_mixture_of_other_formulas": [{"formula": "BaMgPt", "space_group": "P4/nmm", "share_of_atoms": 0.6, "formation_energy_eV_per_atom": -0.753, "structure_is_from": "OQMD"}, {"formula": "MgPt", "space_group": "P4/mmm", "share_of_atoms": 0.4, "formation_energy_eV_per_atom": -0.912, "structure_is_by_analogy": true}], "energy_above_that_mixture_meV_per_atom": -10}, "notes_on_the_results": {"notes": ["The relaxed crystal is itself among the listed phases, one from OQMD.", "No lower state came from starting with parallel spins."]}, "run_times": {"relaxation_and_ground_state": ["The learned potential PET-MAD, first guess at the structure, which DFT may not use (5 atoms): 16 s on 4 vCPUs (AMD EPYC).", "Our DFT code, r²SCAN single point, 5 runs (5 atoms): from 6 s (256 k-points, light settings) to 13 s (256 k-points, spin-polarised, light settings) on 4 vCPUs (AMD EPYC), summing to 46 s.", "Our DFT code, r²SCAN relaxation (5 atoms, 400 k-points, 4 steps): 12 s on 4 vCPUs (Intel Xeon).", "Our DFT code, r²SCAN single point with band energies (5 atoms, 400 k-points, bands at 184 k-points): 28 s on 4 vCPUs (Intel Xeon).", "Our DFT code, r²SCAN single point with density of states (5 atoms, 147 k-points, 1,176-point k-mesh for the density of states): 15 s on 4 vCPUs (AMD EPYC).", "Our DFT code, r²SCAN+SOC single point with density of states (5 atoms, 147 k-points, 1,176-point k-mesh for the density of states): 9 s on 16 vCPUs (AMD EPYC).", "Together these used 10 vCPU-minutes."]}}